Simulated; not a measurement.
{"formula": "C13H11ClCuN3", "space_group": "Cmc2_1", "property": "point defect", "of": {"defect": "Se on Cl's site"}, "method": {"name": "HSE06 supercell at one k-point, with the atoms held where r²SCAN+rVV10 left them after a search in PBEsol, and corrected for its size", "program": "VASP 6.6.1, with our DFT code for the band gap and the permittivities, and pydefect 0.10.1 for the correction"}, "notes": ["Charges from +1 to −1 were calculated, in a supercell of 116 atoms whose images lie 11.5 Å apart. There, at one mean-value k-point, away from Γ, VASP relaxed ten defect structures with PBEsol, and then, with r²SCAN+rVV10, the best at each charge that the defect held. A relaxation stops, often at its first step in the second functional, once it is predicted to gain under 4 meV more in the first or 8 meV in the second, and that gain is counted. One that runs out of steps may have up to 50 meV left. The size correction (after Kumagai and Oba) uses a static permittivity of 3.7 to 7.7 by axis.", "Only the nearest neighbours are listed, so longer bonds may be left out.", "The remaining notes are on the crystal's structure and ground state.", "r²SCAN binds monovalent Cu in halides too weakly against divalent Cu and the metal, by 0.3 to 0.5 eV for each Cu atom in our tests against measurement. So it makes the real CuCl, CuBr and CuI unstable, and halides with less Cu too stable.", "r²SCAN+rVV10 puts Cu's and Ag's filled d levels too high, so such a compound's gap is typically 0.6 to 1.1 eV too narrow, and can close."], "caution": "Some of these results are doubtful; see the notes after them.", "values": {"host_band_gap_eV": 2.47, "stable_charges": [0, -1], "further_charges_may_be_stable": true, "transition_levels": [{"charges": "0/-1", "above_valence_band_eV": 1.72, "below_conduction_band_eV": 0.76}]}, "structure": {"cell": {"a": 13.833, "b": 11.519, "c": 7.121}, "sites": [["Cu", "4a", 0, 0.1105, 0.0022], ["C", "4a", 0, 0.4906, 0.2332], ["C", "8b", 0.0852, 0.3202, 0.1176], ["C", "8b", 0.0874, 0.4351, 0.196], ["C", "8b", 0.1724, 0.263, 0.0785], ["C", "8b", 0.1789, 0.4867, 0.2321], ["C", "8b", 0.2371, 0.0699, 0.6915], ["C", "8b", 0.2392, 0.1837, 0.6115], ["N", "4a", 0, 0.2661, 0.0797], ["N", "8b", 0.1537, 0.2384, 0.5751], ["H", "4a", 0, 0.4219, 0.7903], ["H", "8b", 0.0964, 0.1861, 0.5489], ["H", "8b", 0.157, 0.3093, 0.4917], ["H", "8b", 0.1699, 0.1766, 0.0172], ["H", "8b", 0.1676, 0.0297, 0.7197], ["H", "8b", 0.1805, 0.4268, 0.7925], ["Cl", "4a", 0, 0.054, 0.3749]], "relaxed_in": "r²SCAN+rVV10", "starting_structure": "a measured one from the Crystallography Open Database"}, "ground_state": {"method": "r²SCAN+rVV10", "program": "our DFT code", "energy_above_hull_meV_per_atom": 166, "magnetic_order": "none"}, "notes_on_the_results": {"notes": ["VASP then ran HSE06 on two of the defect's structures and on the perfect cell, with the atoms held. Those are the states that were stable in r²SCAN or might become so, and the hybrid hasn't tested any other charge. The valence-band top is the perfect cell's highest level, moved by r²SCAN's step from its k-point to the true top, and the gap of 2.5 eV is HSE06's by our DFT code.", "As the Fermi level rises through the gap, the defect's charge goes from 0 to −1. (0/−1) lies 1.72 eV above the valence-band top and 0.76 eV below the conduction-band bottom. No positive state was found to be stable in the gap.", "Counting from the valence-band top, the study from r²SCAN+rVV10's energies, in the same gap, has (0/−1) at 1.76 eV.", "At a charge of −1, it has 2 Cu at 2.18 to 2.32 Å and 2 H at 2.28 Å, where Cl had 1 Cu at 2.10 Å and 2 H at 2.37 Å. At a charge of 0, with one unpaired electron and 71% of the atoms' spin on one Cu and one Se, it has 2 Cu at 2.18 to 2.33 Å and 2 H at 2.36 Å, where Cl had 1 Cu at 2.10 Å and 2 H at 2.37 Å.", "The study in r²SCAN has these doubts, which the hybrid hasn't tested. A second hole may bond this Se to a neighbouring anion, and the search began from few such forms, if any. In our runs most acceptors of this kind with so deep a level also had a stable positive charge, so one may have been missed here, with its level.", "HSE06 often makes so wide a gap too narrow, by a few tenths of an eV or, in the widest, by over 2 eV, so levels may lie further from one edge or both than is given, and one just inside the true gap may be missed.", "The remaining notes are on the crystal's structure and ground state.", "Its volume ends 5% smaller than in the measured structure from which it began. The calculation leaves out thermal and zero-point expansion."], "on_the_method": {"known_error": "Only two deep acceptors' levels were checked, which were 0.06 and 0.13 eV deeper than measured."}}, "run_times": {"this_property": ["Our DFT code, r²SCAN single point (58 atoms, 16 k-points): 22 s on 4 vCPUs (AMD EPYC).", "Our DFT code, r²SCAN single point (58 atoms, 64 k-points): 21 s on 16 vCPUs (AMD EPYC).", "Our DFT code, r²SCAN single point with band energies, 2 runs (58 atoms, 16 k-points): 21 s (bands at 23 k-points) and 37 s (bands at 47 k-points) on 16 vCPUs (AMD EPYC).", "Our DFT code, HSE06 single point with band energies (58 atoms, 36 k-points, bands at 3 k-points): 4.4 min on 32 vCPUs (Intel Xeon).", "Our DFT code, r²SCAN single point with band energies (58 atoms, 36 k-points, bands at 4 k-points): 17 s on 16 vCPUs (Intel Xeon).", "Our DFT code, r²SCAN DFPT Γ-point phonons, permittivity and Born charges with their ground state (58 atoms, 32 k-points, further k-points of its own for the field's response): 3.2 min on 16 vCPUs (Intel Xeon).", "pydefect, finite-size charge corrections, 11 runs: 2 to 3 s each on 4 vCPUs, summing to 29 s.", "Its runs, timed or not, include those on the perfect crystal, and the semilocal search for the defect's structures."]}}